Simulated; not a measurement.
{"conductor": "CoSi2 (fluorite)", "boundary": "Σ5 (310)[001] symmetric tilt boundary", "disorientation_deg": 36.9, "guest": "Ni in place of Co", "series": ["The resistance that guests add to the Σ5 (310)[001] symmetric tilt boundary of CoSi2 (fluorite)", "The resistance that Ni adds to conductors' grain boundaries"], "method": "Landauer transmission at zero bias between two semi-infinite perfect crystals, from plane-wave PAW DFT in our DFT code, in r²SCAN, PBEsol and LAK (the meta-GGA of Lebeda, Aschebrock and Kümmel), all on one structure. The junction's potential comes from a slab of 351 atoms, with about 15 Å or more of each crystal, k-points that span 38 Å or more, a Gaussian smearing of 0.1 eV and no search for lower electronic states. Each crystal's potential comes from a bulk run of its own. The plane waves fade out smoothly around 510 eV in r²SCAN, 390 eV in PBEsol and 570 eV in LAK. The conductance per area, G, is averaged over the electrons' energies at 300 K, with the atoms at rest, and is summed over 320 inequivalent k-points in r²SCAN, which the program refined. With G₁ and G₂ the perfect crystals' ballistic conductances, the specific resistance is 1/G − (1/G₁ + 1/G₂)/2, a formula that takes the arriving electrons' directions to be randomised. 1 fΩ m² is 10⁻¹⁵ Ω m². Those sizes and methods are of the cell with 1.12 guests per nm². The clean boundary has the same cutoffs, in its own repeat.", "structure_found_by": "The clean boundary is flat, ordered and at 0 K. 6,984 trials on interatomic potentials, ranked by the learned potential PET-MAD, proposed its forms, at the crystal's own composition. r²SCAN relaxed the best in a periodic bicrystal, whose boundaries are about 12 Å apart, and this is the lowest that ended soundly, or the simplest that ties with it. It was then set between two perfect crystals at r²SCAN's lattice, which were held at the offset of that bicrystal's grains, and r²SCAN relaxed the 19 Å between them again, in a slab with about 7 Å or more of each. At 1.12 guests per nm², a learned potential proposed the guest's sites, r²SCAN relaxed 9 of them, and the lowest sound one was taken. Every cell was relaxed as a bicrystal with guests at one of its two boundaries, whose grains could part and slide, and then between perfect crystals as the clean one was. The guests are an ordered array, and not a random one. The dilute guest had no moment over 0.1 μB, so no cell has spin.", "tests": "On 15 ordered grain boundaries in 11 conductors, 25 Å of each crystal in the slab changed the resistance by at most 0.5%. Relaxing a region about 10 Å thicker around each of those boundaries changed its resistance by at most 2%. As a second code, SIESTA with TBtrans repeated 200 of our smaller ordered boundaries in PBEsol, on the same structures and by the same formula. Of those, 95 had a guest, and 183 were drawn at random. It gave no result on 2 more. Our DFT code's whole resistance differed from SIESTA's by a median 1.3%, and by at most 20%. In seven null tests, in which the guest was the host's own atom in a shaken supercell, the resistance came within 1.5% of the clean boundary's, and our margin for a real change is twice that. Without the refined run, what the guests add in the main method moved by a median 0.2% of the clean boundary's resistance, and by at most 3%, in 51 cells of 19 cases. A null test at copper's coherent twin was then 3.6% off, so without that run the margin is 7% at a boundary that reflects under a tenth.", "lab_check": "We found no usable measurement of what a known amount of an impurity adds to a boundary's resistance. On elemental metals' clean boundaries this method missed its lab check, as in earlier studies, since real polycrystals resisted up to several times as much.", "doubts": ["Some of these results are doubtful; see the notes after them."], "the_dilute_site": {"about": "In r²SCAN, PBEsol and RPBE, on r²SCAN's structures, scaled to each method's lattice, at a fixed length and at 0 K. A negative energy favours the boundary over the guest's lowest such site in the bulk. In 20 tests, twice the area moved such an energy by about 0.04 eV on average (3 to 6% of the mean size), and by 0.2 eV at most. The lab check above isn't of these energies.", "sort": "in place of Co", "distance_from_the_boundary's_plane_A": 0.16, "segregation_energy_eV": {"r²SCAN": -0.13, "PBEsol": -0.13, "RPBE": -0.14}}, "by_coverage": [{"guests_per_nm2": 1.12, "guests'_spacing_along_their_rows_and_between_those_A": [8.4, 10.6], "doubts": ["Some of these results are doubtful; see the notes after them."], "results": {"r²SCAN": {"specific_resistance_fOhm_m2": 2.41, "conductance_per_fOhm_m2": 0.2725, "perfect_crystal's_ballistic_conductance_per_fOhm_m2": 0.796, "percent_of_channels_reflected": 65.8, "program's_estimate_of_the_k_sum's_error_in_the_conductance_percent": 0.8}, "PBEsol": {"specific_resistance_fOhm_m2": 2.29, "conductance_per_fOhm_m2": 0.2835, "perfect_crystal's_ballistic_conductance_per_fOhm_m2": 0.809, "percent_of_channels_reflected": 64.9, "program's_estimate_of_the_k_sum's_error_in_the_conductance_percent": 0.8}, "LAK": {"specific_resistance_fOhm_m2": 2.53, "conductance_per_fOhm_m2": 0.2632, "perfect_crystal's_ballistic_conductance_per_fOhm_m2": 0.787, "percent_of_channels_reflected": 66.6, "program's_estimate_of_the_k_sum's_error_in_the_conductance_percent": 0.8}}, "clean_boundary's_specific_resistance_fOhm_m2": {"r²SCAN": 2.35, "PBEsol": 2.23, "LAK": 2.47}, "added_resistance_fOhm_m2": {"r²SCAN": 0.06, "PBEsol": 0.06, "LAK": 0.06}, "added_as_percent_of_the_clean": {"r²SCAN": 3, "PBEsol": 3, "LAK": 2}, "agreement": "The change is within our margin of 3% in every method.", "in_r²SCAN": {"guest's_neighbours_within_1.25_times_its_shortest_bonds_A": {"Si": [2.33, 2.36, 2.37, 2.49, 2.5, 2.83], "Co": [2.51, 2.56, 2.58, 2.63]}, "widening_over_the_clean_boundary_A": 0.01, "grains'_slide_from_the_start_A": 0.0, "largest_change_in_a_distance_under_3.5_A_from_the_start_A": 0.01, "guest's_Bader_charge_e": -0.19}, "notes_on_the_results": {"doubts": ["In r²SCAN and PBEsol and LAK this cell or the clean one lacks the second, refined self-consistent run, so their difference is less sure."]}}], "the_boundary": {"about": "In r²SCAN, for the clean boundary in the periodic bicrystal. A bond joins unlike atoms within 2.88 Å. An atom is disturbed if its neighbours lie, as a root mean square, over a tenth of the shortest bond from their places in either grain.", "lattice_constants_A": [5.316, 5.316, 5.316], "energy_J_m2": 1.29, "excess_volume_A3_per_A2": 0.22, "repeat's_area_A2": 89.4, "the_boundary's_plane_is": "no mirror or glide plane", "disturbed_atoms_per_nm2": 56.0, "net_bonds_missing_per_nm2": 7.8, "shortest_distances_A": {"bicrystal": {"Co–Co": 2.49, "Co–Si": 2.18, "Si–Si": 2.38}, "bulk": {"Co–Co": 3.76, "Co–Si": 2.3, "Si–Si": 2.66}}}, "structure_at_1.12_guests_per_nm2": {"guest's_place_among_the_atoms_between_counted_from_0": 62, "repeat_in_the_plane_A": [[10.6311, 0.0, 0.0], [0.0, 8.4046, 0.0]], "lower_crystal": {"fills_the_heights_below_A": 3.241, "vectors_A": [[-5.3155, 0.0, 0.0], [0.0, -8.4046, 0.0], [2.6578, -2.5214, 0.8405]], "atoms_A": [["Co", -0.009, 6.866, 1.14], ["Si", 1.32, 6.026, 2.821], ["Si", 3.978, 4.345, 6.183]]}, "atoms_between_A": [["Si", 6.636, 3.502, 3.668], ["Si", 1.327, 3.499, 3.668], ["Si", 3.978, 3.503, 3.667], ["Si", 9.286, 3.5, 3.669], ["Co", 7.961, 7.71, 3.655], ["Co", 2.652, 7.709, 3.661], ["Si", 9.284, 0.989, 4.497], ["Si", 3.986, 0.978, 4.506], ["Si", 6.628, 0.979, 4.509], ["Si", 1.325, 0.987, 4.498], ["Co", -0.01, 5.182, 4.496], ["Co", 5.308, 5.184, 4.501], ["Si", 1.319, 6.865, 5.337], ["Si", 6.631, 6.87, 5.342], ["Si", 9.292, 6.868, 5.331], ["Si", 3.985, 6.867, 5.342], ["Co", 2.663, 2.658, 5.356], ["Co", 7.95, 2.659, 5.359], ["Si", 3.987, 4.345, 6.185], ["Si", 9.282, 4.352, 6.167], ["Si", 1.338, 4.354, 6.157], ["Si", 6.632, 4.35, 6.186], ["Co", 5.307, 0.146, 6.211], ["Co", -0.014, 0.148, 6.172], ["Si", 9.283, 1.821, 7.034], ["Si", 1.325, 1.818, 7.027], ["Co", 2.656, 6.033, 7.026], ["Co", 7.965, 6.043, 7.021], ["Si", 3.97, 1.82, 7.056], ["Si", 6.639, 1.827, 7.071], ["Co", 0.008, 3.526, 7.824], ["Si", 1.313, 7.713, 7.834], ["Si", 9.288, 7.731, 7.85], ["Si", 3.994, 7.692, 7.883], ["Si", 6.616, 7.689, 7.892], ["Co", 5.311, 3.526, 7.899], ["Si", 9.337, 5.237, 8.66], ["Si", 1.303, 5.226, 8.68], ["Si", 3.939, 5.169, 8.709], ["Si", 6.693, 5.167, 8.703], ["Co", 2.614, 0.941, 8.751], ["Co", 7.964, 0.952, 8.766], ["Si", 9.298, 2.66, 9.458], ["Si", 3.912, 2.702, 9.488], ["Si", 1.307, 2.677, 9.507], ["Co", -0.004, 6.997, 9.57], ["Si", 6.669, 2.727, 9.594], ["Co", 5.313, 6.79, 9.637], ["Si", 3.986, 0.105, 10.345], ["Si", 6.608, 0.104, 10.385], ["Co", 8.149, 4.363, 10.377], ["Co", 2.556, 4.349, 10.446], ["Si", 9.287, 0.273, 10.559], ["Si", 1.28, 0.285, 10.555], ["Si", 1.398, 6.22, 11.116], ["Si", 9.203, 6.238, 11.127], ["Co", 5.203, 1.863, 11.142], ["Si", 3.907, 6.055, 11.184], ["Si", 6.699, 5.919, 11.189], ["Co", 10.565, 2.106, 11.293], ["Co", 0.006, 4.675, 11.934], ["Si", 4.185, 3.742, 12.209], ["Ni", 6.557, 3.664, 12.257], ["Si", 1.741, 3.111, 12.352], ["Si", 3.401, 1.254, 12.393], ["Si", 8.842, 3.233, 12.401], ["Si", 6.989, 1.35, 12.427], ["Co", 7.91, 7.636, 12.456], ["Co", 2.623, 7.561, 12.491], ["Si", 10.575, 1.436, 13.374], ["Si", 1.321, 5.688, 13.552], ["Si", 9.331, 5.722, 13.558], ["Si", 6.708, 5.77, 13.579], ["Si", 3.913, 5.895, 13.588], ["Co", 5.176, 1.905, 13.641], ["Co", 2.793, 4.002, 14.25], ["Co", 7.976, 4.076, 14.379], ["Si", 9.212, 8.144, 14.378], ["Si", 1.39, 8.163, 14.385], ["Si", 6.589, 8.368, 14.389], ["Si", 3.994, 8.376, 14.401], ["Co", 5.311, 6.633, 15.137], ["Si", 1.365, 2.405, 15.197], ["Co", 0.017, 6.54, 15.213], ["Si", 9.265, 2.409, 15.231], ["Si", 6.654, 2.428, 15.32], ["Si", 3.946, 2.399, 15.425], ["Si", 1.384, 4.87, 16.028], ["Co", 7.979, 0.683, 16.056], ["Si", 4.01, 4.922, 16.072], ["Si", 9.286, 4.887, 16.071], ["Co", 2.619, 0.681, 16.09], ["Si", 6.632, 4.93, 16.086], ["Co", 0.022, 3.211, 16.861], ["Si", 9.321, 7.416, 16.91], ["Si", 6.634, 7.417, 16.911], ["Si", 3.993, 7.426, 16.911], ["Si", 1.303, 7.403, 16.927], ["Co", 5.317, 3.253, 16.988], ["Co", 2.662, 5.735, 17.726], ["Si", 9.306, 1.542, 17.749], ["Co", 7.976, 5.747, 17.746], ["Si", 1.32, 1.537, 17.773], ["Si", 6.654, 1.541, 17.759], ["Si", 3.976, 1.533, 17.792], ["Si", 9.317, 4.053, 18.575], ["Si", 1.324, 4.058, 18.584], ["Co", -0.007, 8.268, 18.602], ["Co", 5.317, 8.261, 18.592], ["Si", 6.666, 4.078, 18.629], ["Si", 3.972, 4.074, 18.632], ["Si", 3.981, 6.58, 19.435], ["Si", 9.303, 6.576, 19.436], ["Si", 6.649, 6.583, 19.441], ["Si", 1.33, 6.573, 19.427], ["Co", 2.648, 2.383, 19.453], ["Co", 7.983, 2.379, 19.44], ["Si", 1.328, 0.693, 20.289], ["Si", 6.648, 0.694, 20.282], ["Si", 3.985, 0.692, 20.288], ["Si", 9.3, 0.695, 20.288], ["Co", 0.0, 4.892, 20.27], ["Co", 5.316, 4.908, 20.29], ["Si", 9.305, 3.217, 21.125], ["Si", 3.987, 3.22, 21.13], ["Si", 1.324, 3.218, 21.132], ["Si", 6.648, 3.219, 21.125], ["Co", 7.977, 7.417, 21.123], ["Co", 2.654, 7.414, 21.119], ["Si", 6.646, 5.741, 21.965], ["Si", 1.324, 5.736, 21.956], ["Si", 9.306, 5.736, 21.958], ["Si", 3.985, 5.74, 21.965], ["Co", 5.317, 1.538, 21.963], ["Co", -0.001, 1.536, 21.968]], "upper_crystal": {"fills_the_heights_above_A": 22.385, "vectors_A": [[5.3155, 0.0, 0.0], [0.0, 8.4046, 0.0], [-2.6578, 2.5214, 0.8405]], "atoms_A": [["Co", 5.315, 8.26, 18.603], ["Si", 3.987, 9.101, 20.283], ["Si", 1.329, 10.782, 23.645]]}}, "notes_on_the_results": {"doubts": ["Few or none of the search's random starts led straight to this form, so a lower one may well exist."]}, "run_times": ["r²SCAN relaxation between two leads, in our DFT code (231 atoms): 19 s on one H200.", "r²SCAN relaxation of a bicrystal and its third vector, in our DFT code (174 atoms): 22 s on one H100.", "r²SCAN relaxation of a bicrystal and its third vector, in our DFT code (174 atoms): 60 s on 32 vCPUs (AMD EPYC).", "r²SCAN relaxation between two leads, in our DFT code (231 atoms): 25 s on one H100.", "r²SCAN transmission in our DFT code, 2 runs (351 atoms): 371 to 470 s each on one H100.", "PBEsol transmission in our DFT code, 2 runs (351 atoms): 322 to 323 s each on one H100.", "LAK transmission in our DFT code, 2 runs (351 atoms): 428 to 471 s each on one H100."]}